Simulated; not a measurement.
{"formula": "KCrAs2OSe6", "space_group": "C2", "property": "orbital make-up of the electronic states", "method": {"name": "r²SCAN+rVV10, with Löwdin's projections of the states", "program": "our DFT code", "known_error": "In our tests on 61 crystals, our DFT code and VASP agreed within 0.05 eV on a centre and 1 point on a share nine times in ten, but another choice of orbitals often changes a share by 10 to 60% of itself, and typically moves a centre by 0.1 eV, or by 0.3 for an early metal's d and 0.7 for a metal's p."}, "notes": ["Our DFT code projects the states on free atoms' orbitals, made orthogonal by Löwdin's method, and our own script averages over energy, so counts and shares are approximate.", "A shell's centre is the mean energy of the middle 80% of its filled states, over all its element's atoms, and its marks are the means around their 10% and 90% points. Its count includes its share of the bonds, so a formally empty shell has one too.", "What a shell has below the lowest energy that is counted, as in the 2s bands of N, O and F, is left out, so its count can be short.", "Energies are from the valence-band top, and states are counted down to −12 eV, or −17 for K 3p and As 4s. A shell may have gaps between its marks, so its centre is a mean and needn't be a level. Weight in a distant band can pull a mark far out, and the centre too.", "The shares of the highest filled and the lowest empty state are means over any states that are degenerate with them. Those within 0.3 eV can differ, since a flatter band nearby can outweigh that state.", "The rest of the states lies in shells that aren't named, such as most elements' outer s, or in no orbital, as between the atoms. Most metals' empty p shells aren't projected on, so their neighbours' counts and shares take in part of that weight.", "These states are calculated without spin–orbit coupling, which would split Se 4p.", "The remaining notes are on the crystal's structure and ground state.", "Without a U, the gap in r²SCAN+rVV10 of a compound with moments on an open d shell can be several times too narrow.", "r²SCAN+rVV10 can choose the wrong magnetic order, or give one to a crystal that really has none."], "caution": "The crystal's structure or ground state is in some doubt; see the notes after the results.", "values": {"filled_shells": {"K 3p": {"electrons_per_atom": 6.0, "centre_eV": -13.51, "lower_mark_eV": -13.6, "upper_mark_eV": -13.4}, "Cr 3d": {"electrons_per_atom": 4.6, "centre_eV": -1.74, "lower_mark_eV": -3.3, "upper_mark_eV": -0.5}, "As 4s": {"electrons_per_atom": 1.3, "centre_eV": -12.11, "lower_mark_eV": -15.1, "upper_mark_eV": -6.9}, "As 4p": {"electrons_per_atom": 1.9, "centre_eV": -4.73, "lower_mark_eV": -6.6, "upper_mark_eV": -2.0}, "O 2p": {"electrons_per_atom": 4.8, "centre_eV": -4.73, "lower_mark_eV": -8.4, "upper_mark_eV": -2.3}, "Se 4p": {"electrons_per_atom": 4.4, "centre_eV": -2.1, "lower_mark_eV": -5.0, "upper_mark_eV": -0.4}}, "shares_within_0.3_eV_of_the_valence_band_top_percent": {"Se 4p": 82, "Cr 3d": 13, "As 4p": 1, "O 2p": 1, "the rest": 2}, "shares_within_0.3_eV_of_the_conduction_band_bottom_percent": {"Se 4p": 54, "As 4s": 20, "Cr 3d": 15, "As 4p": 3, "O 2p": 3, "the rest": 6}, "shares_of_the_highest_filled_state_percent": {"Se 4p": 87, "Cr 3d": 10, "O 2p": 1, "the rest": 2}, "shares_of_the_lowest_empty_state_percent": {"Se 4p": 54, "As 4s": 21, "Cr 3d": 15, "O 2p": 2, "As 4p": 2, "the rest": 6}}, "structure": {"cell": {"a": 8.562, "b": 10.757, "c": 6.458, "beta": 100.54}, "sites": [["K", "2a", 0, 0, 0], ["Cr", "2b", 0, 0.4739, 0.5], ["As", "4c", 0.1914, 0.8101, 0.57], ["O", "2b", 0, 0.8853, 0.5], ["Se", "4c", 0.1547, 0.6318, 0.7519], ["Se", "4c", 0.1718, 0.4614, 0.2225], ["Se", "4c", 0.1836, 0.3106, 0.716]], "relaxed_in": "r²SCAN+rVV10", "starting_structure": "a calculated one from the Open Quantum Materials Database"}, "ground_state": {"method": "r²SCAN+rVV10", "program": "our DFT code", "energy_above_hull_meV_per_atom": 156, "magnetic_order": "antiferromagnetic"}, "notes_on_the_results": {"notes": ["The highest energy at which K 3p holds most of the states is −13.46 eV, and the next band begins 0.10 eV above that.", "The remaining notes are on the crystal's structure and ground state.", "The crystal's relaxation moved far from the starting structure."]}, "run_times": {"this_property": ["Our DFT code, r²SCAN+rVV10 single point with density of states (22 atoms, 36 k-points, 378-point k-mesh for the density of states, spin-polarised): 6.4 min on 16 vCPUs (Intel Xeon)."]}}